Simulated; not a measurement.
{"formula": "KYSiS4", "space_group": "P2_1", "property": "band gap", "method": {"name": "HSE06, without phonons or spin–orbit coupling, but for the values that name the coupling", "program": "dft", "known_error": "In our tests on 150 semiconductors to which it gave 1 to 4 eV, HSE06 missed the measured gap by 0.3 eV on average, and was up to about 1 eV too narrow in ionic ones."}, "notes": ["HSE06's band edges were sought on its k-mesh, at points where the ground state's bands lie at or near their edges, and where its own levels pointed to a narrower gap. So a place that symmetry doesn't fix is usually taken from those bands, and is only rough.", "Coordinates of k are in the reciprocal axes of the conventional cell."], "values": {"band_gap_eV": 3.87, "gap_type": "indirect", "valence_top_at": "zone-boundary point k = (0.5, 0, −0.5)", "conduction_bottom_at": "near k = (0.44, 0, −0.14)", "least_direct_gap_eV": 3.91, "least_direct_gap_at": "zone-boundary point k = (0.5, 0, −0.5)", "band_gap_with_spin_orbit_eV": 3.87}, "structure": {"cell": {"a": 6.408, "b": 6.622, "c": 8.594, "beta": 107.49}, "sites": [["K", "2a", 0.232, 0, 0.4353], ["Y", "2a", 0.2702, 0.0217, 0.9499], ["Si", "2a", 0.2785, 0.4846, 0.1751], ["S", "2a", 0.0791, 0.4311, 0.9324], ["S", "2a", 0.0816, 0.4856, 0.3308], ["S", "2a", 0.4759, 0.7489, 0.2018], ["S", "2a", 0.4814, 0.7526, 0.7783]], "relaxed_in": "r²SCAN", "starting_structure": "a calculated one from the Materials Project"}, "ground_state": {"method": "r²SCAN", "program": "dft", "energy_above_hull_meV_per_atom": 0, "band_gap_eV": 3.22, "magnetic_order": "none"}, "notes_on_the_results": {"notes": ["At their nearest, the two edges' k-points lie 0.26 Å⁻¹ apart.", "Spin–orbit coupling doesn't change the gap in r²SCAN on this structure, and so is taken not to change HSE06's."]}, "run_times": {"this_property": ["HSE06 single point with band energies (14 atoms, 18 k-points, bands at 7 k-points): 24 s on 16 vCPUs (AMD EPYC).", "r²SCAN+SOC single point with band energies (14 atoms, 30 k-points, with a search for the band edges over many further k-points): 49 s on 16 vCPUs (AMD EPYC).", "Together these used 19 vCPU-minutes.", "Of these, the runs added for a study of the band edges with spin–orbit coupling (methods run: r²SCAN+SOC) used 13 vCPU-minutes.", "A calculation may also rest on runs that weren't added for it."]}}